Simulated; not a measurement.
{"formula": "Na2ZnSn2S6", "space_group": "Fdd2", "property": "phonon spectrum", "method": {"name": "harmonic phonons by finite displacements in r²SCAN+rVV10", "program": "The DFT code for the forces and phonopy 4.13 for the dynamical matrices, with our own scripts for the force constants, their interpolation and the sums", "known_error": "In our tests of r²SCAN on insulators without moments, the highest optical frequency at Γ, without any longitudinal shift, was typically 1.3% from the measured one (91 crystals) and the entropy at 298 K 1.2% (62), with nine in ten within about 6 and 4%, but one soft polar mode was 30% too low. Those tests had phonopy's usual interpolation, and not this one, which hasn't been tested against measurement. It's least sure for the softest sound waves, which it can make too stiff or too soft, and so for the displacements, above all in layers, chains or molecules."}, "notes": ["The force constants are from frozen waves at 5 distinct wavevectors, on a superlattice that is at least 14 Å across.", "The LO–TO splitting is from Born charges and ε∞ found by perturbation theory with r²SCAN.", "The optical frequencies at Γ are without the shift of the longitudinal modes.", "The sums over the modes are given whether or not the crystal survives to each temperature, and leave out anharmonicity and thermal expansion.", "An instability between the calculated wavevectors could be missed, as could a weak one to a uniform strain.", "The Debye temperature is that of a Debye spectrum with the same mean frequency, and can lie far from the usual one, which rests on the sound waves.", "Wavevectors q are in the reciprocal axes of the conventional cell. After ≡ comes the shortest equivalent one.", "The values leave out spin–orbit coupling.", "The remaining notes are on the crystal's structure and ground state.", "The gap in r²SCAN+rVV10 is typically 20 to 30% too narrow, by our tests."], "structure": {"cell": {"a": 13.008, "b": 23.448, "c": 7.241}, "sites": [["Na", "16b", 0.0785, 0.2005, 0], ["Zn", "8a", 0, 0, 0.2376], ["Sn", "16b", 0.1225, 0.1111, 0.5143], ["S", "16b", 0.0372, 0.4208, 0.5545], ["S", "16b", 0.0547, 0.3629, 0.0762], ["S", "16b", 0.1044, 0.2648, 0.6724]], "relaxed_in": "r²SCAN+rVV10", "starting_structure": "a measured one from the Crystallography Open Database"}, "values": {"has_imaginary_modes": false, "highest_frequency_cm-1": 396, "optical_frequencies_at_gamma_cm-1": [44, 47, 48, 52, 61, 66, 70, 71, 80, 81, 81, 82, 89, 89, 96, 99, 105, 106, 114, 116, 120, 124, 127, 130, 130, 138, 150, 150, 157, 159, 167, 169, 182, 186, 192, 199, 204, 213, 222, 268, 270, 273, 273, 275, 279, 282, 288, 307, 308, 312, 314, 324, 327, 344, 346, 350, 354, 359, 369, 370, 374, 384, 386], "highest_longitudinal_frequency_at_gamma_cm-1": 396, "frequencies_at_zone_boundary_cm-1": {"q = (0, 1, 0)": [21, 21, 31, 31, 51, 51, 52, 52, 67, 67, 72, 72, 80, 80, 88, 88, 92, 92, 99, 99, 113, 113, 119, 119, 127, 127, 130, 130, 144, 144, 154, 154, 166, 166, 179, 179, 190, 190, 204, 204, 220, 220, 271, 271, 274, 274, 275, 275, 290, 290, 308, 308, 313, 313, 325, 325, 346, 346, 351, 351, 365, 365, 377, 377, 393, 393], "q = (1/2, 1/2, 1/2)": [31, 35, 39, 44, 51, 52, 59, 66, 67, 70, 71, 75, 81, 82, 84, 89, 90, 96, 99, 104, 106, 113, 115, 119, 122, 130, 134, 141, 147, 151, 155, 157, 163, 168, 176, 177, 181, 185, 204, 207, 212, 216, 271, 272, 274, 275, 276, 281, 282, 285, 309, 314, 314, 315, 325, 341, 342, 346, 354, 356, 365, 372, 373, 376, 381, 384], "q = (0, 0, 1) ≡ (1, 1, 0)": [32, 32, 46, 46, 47, 47, 68, 68, 76, 76, 76, 76, 80, 80, 85, 85, 97, 97, 106, 106, 106, 106, 117, 117, 117, 117, 139, 139, 147, 147, 160, 160, 167, 167, 180, 180, 185, 185, 203, 203, 210, 210, 273, 273, 274, 274, 279, 279, 283, 283, 313, 313, 314, 314, 339, 339, 342, 342, 357, 357, 369, 369, 375, 375, 380, 380], "q = (1, 0, 0)": [36, 36, 43, 43, 52, 52, 65, 65, 74, 74, 76, 76, 84, 84, 86, 86, 94, 94, 102, 102, 107, 107, 112, 112, 126, 126, 134, 134, 150, 150, 159, 159, 167, 167, 179, 179, 186, 186, 203, 203, 210, 210, 271, 271, 276, 276, 278, 278, 284, 284, 313, 313, 314, 314, 338, 338, 342, 342, 359, 359, 371, 371, 372, 372, 378, 378]}, "dispersion_cm-1": {"(ζ, 0, 0)": {"ζ = 0": [0, 0, 0, 45, 47, 48, 52, 61, 65, 70, 71, 80, 81, 81, 82, 89, 90, 96, 99, 105, 107, 114, 116, 122, 124, 127, 130, 133, 138, 150, 152, 157, 159, 167, 169, 182, 186, 193, 204, 207, 213, 222, 268, 273, 273, 275, 279, 282, 282, 288, 307, 312, 314, 321, 324, 336, 344, 346, 350, 359, 369, 369, 370, 374, 385, 386], "ζ = 1/2*": [24, 26, 41, 44, 50, 52, 60, 62, 68, 68, 77, 77, 80, 84, 85, 85, 93, 96, 100, 102, 107, 111, 112, 118, 119, 129, 130, 135, 147, 155, 157, 157, 162, 166, 173, 180, 187, 188, 202, 205, 211, 217, 269, 273, 274, 275, 279, 281, 282, 286, 311, 313, 313, 318, 328, 338, 343, 347, 353, 364, 365, 370, 373, 373, 381, 383], "ζ = 1": [36, 36, 43, 43, 52, 52, 65, 65, 74, 74, 76, 76, 84, 84, 86, 86, 94, 94, 102, 102, 107, 107, 112, 112, 126, 126, 134, 134, 150, 150, 159, 159, 167, 167, 179, 179, 186, 186, 203, 203, 210, 210, 271, 271, 276, 276, 278, 278, 284, 284, 313, 313, 314, 314, 338, 338, 342, 342, 359, 359, 371, 371, 372, 372, 378, 378]}, "(0, ζ, 0)": {"ζ = 0": [0, 0, 0, 44, 47, 50, 52, 61, 65, 71, 71, 80, 81, 82, 84, 89, 89, 96, 99, 105, 106, 114, 116, 120, 124, 127, 130, 130, 138, 150, 157, 157, 159, 169, 171, 186, 186, 192, 199, 213, 214, 222, 268, 270, 273, 273, 275, 282, 288, 291, 307, 308, 312, 314, 324, 327, 346, 346, 351, 354, 359, 369, 374, 384, 386, 396], "ζ = 1/2*": [13, 14, 27, 37, 40, 52, 52, 64, 65, 71, 72, 74, 80, 81, 85, 87, 91, 93, 100, 100, 110, 114, 117, 123, 123, 127, 130, 131, 139, 151, 151, 157, 161, 170, 173, 184, 187, 191, 200, 209, 217, 221, 270, 270, 272, 274, 275, 279, 289, 291, 307, 308, 313, 314, 325, 326, 346, 346, 351, 352, 361, 368, 375, 381, 389, 395], "ζ = 1": [21, 21, 31, 31, 51, 51, 52, 52, 67, 67, 72, 72, 80, 80, 88, 88, 92, 92, 99, 99, 113, 113, 119, 119, 127, 127, 130, 130, 144, 144, 154, 154, 166, 166, 179, 179, 190, 190, 204, 204, 220, 220, 271, 271, 274, 274, 275, 275, 290, 290, 308, 308, 313, 313, 325, 325, 346, 346, 351, 351, 365, 365, 377, 377, 393, 393]}, "(0, 0, ζ)": {"ζ = 0": [0, 0, 0, 44, 47, 48, 52, 61, 66, 70, 71, 80, 81, 81, 82, 89, 89, 96, 99, 105, 106, 114, 116, 120, 124, 127, 130, 131, 138, 150, 150, 159, 159, 167, 173, 182, 186, 192, 199, 204, 221, 222, 270, 272, 273, 275, 279, 282, 284, 288, 308, 312, 314, 320, 325, 327, 344, 346, 350, 354, 359, 370, 373, 381, 384, 386], "ζ = 1/2*": [29, 32, 46, 48, 48, 55, 59, 61, 65, 70, 78, 78, 78, 81, 87, 89, 91, 95, 100, 101, 106, 107, 111, 121, 122, 130, 134, 140, 149, 156, 157, 157, 160, 165, 177, 179, 180, 184, 205, 210, 210, 215, 271, 272, 274, 275, 280, 280, 281, 282, 312, 313, 316, 319, 324, 327, 346, 347, 352, 359, 362, 372, 374, 379, 379, 382], "ζ = 1": [32, 32, 46, 46, 47, 47, 68, 68, 76, 76, 76, 76, 80, 80, 85, 85, 97, 97, 106, 106, 106, 106, 117, 117, 117, 117, 139, 139, 147, 147, 160, 160, 167, 167, 180, 180, 185, 185, 203, 203, 210, 210, 273, 273, 274, 274, 279, 279, 283, 283, 313, 313, 314, 314, 339, 339, 342, 342, 357, 357, 369, 369, 375, 375, 380, 380]}}, "density_of_states": {"bin_width_cm-1": 20, "percent_of_modes": [0, 4, 6, 9, 10, 8, 6, 7, 5, 4, 6, 0, 0, 9, 4, 6, 3, 6, 7, 3]}, "mean_frequency_cm-1": 191, "mean_frequency_by_element_cm-1": {"Na": 133, "Zn": 146, "Sn": 146, "S": 234}, "debye_temperature_of_the_mean_frequency_K": 367, "widest_gap_cm-1": 46, "branch_groups": [{"branches": 38, "range_cm-1": [0, 193], "kinetic_energy_percent": {"S": 39, "Na": 25, "Sn": 24, "Zn": 12}}, {"branches": 4, "range_cm-1": [199, 222], "kinetic_energy_percent": {"Na": 56, "S": 41}}, {"branches": 8, "range_cm-1": [268, 291], "kinetic_energy_percent": {"S": 80, "Zn": 17}}, {"branches": 16, "range_cm-1": [307, 396], "kinetic_energy_percent": {"S": 83, "Sn": 16}}], "zero_point_energy_meV_per_atom": 35.6, "vibrational_free_energy_meV_per_atom": {"50 K": 35, "100 K": 30, "200 K": 11, "298 K": -19, "600 K": -152, "1000 K": -387}, "vibrational_entropy_J_per_K_mol_atoms": {"50 K": 4.7, "100 K": 12.3, "200 K": 24.6, "298 K": 33.3, "600 K": 49.9, "1000 K": 62.5}, "isochoric_heat_capacity_J_per_K_mol_atoms": {"50 K": 7.6, "100 K": 14.4, "200 K": 20.7, "298 K": 22.8, "600 K": 24.4, "1000 K": 24.7}, "isochoric_specific_heat_at_298_K_J_per_g_K": 0.464, "mean_on_site_force_constant_N_per_m": {"Na": 29, "Zn": 110, "Sn": 243, "S": 126}, "rms_displacement_along_one_axis_at_298_K_Å": {"Na": 0.212, "Zn": 0.131, "Sn": 0.122, "S": 0.137}, "rms_displacement_along_one_axis_at_0_K_Å": {"Na": 0.086, "Zn": 0.051, "Sn": 0.042, "S": 0.058}, "rms_displacement_by_axis_at_298_K_Å": {"Na": {"a": 0.197, "b": 0.252, "c": 0.179}, "Zn": {"a": 0.137, "b": 0.117, "c": 0.138}, "Sn": {"a": 0.108, "b": 0.121, "c": 0.135}, "S": {"a": 0.133, "b": 0.138, "c": 0.141}}}, "ground_state": {"method": "r²SCAN+rVV10", "program": "dft", "energy_above_hull_meV_per_atom": 45, "magnetic_order": "none"}, "notes_on_the_results": {"notes": ["For the interpolation, each force constant, apart from the dipoles' part, which is summed by Ewald's method, is shared among its pair's periodic images, with weights that fall as the seventh power of their distance, and the shares are then adjusted to meet Born and Huang's conditions of rotational invariance and zero stress. That leaves the modes at the superlattice's own wavevectors as they were calculated.", "The zone's boundary is listed only where a wave doubles the cell. The softest mode there has 44% of its kinetic energy on Sn, 33% on S, 13% on Zn and 10% on Na.", "The dispersion's lines are in the reciprocal axes of the conventional cell, and run from Γ up to the wave that doubles the primitive cell. A point with * is interpolated, which is least sure for the lowest branches, and can make a real mode imaginary, or an imaginary one real. At ζ = 0 the longitudinal modes have their shift for that direction."]}, "run_times": {"this_property": ["r²SCAN+rVV10 single point, 152 runs: from 20 s (22 atoms, 72 k-points) to 1.9 min (44 atoms, 36 k-points) on 16 vCPUs (Intel Xeon), summing to 2.7 h.", "r²SCAN DFPT permittivity and Born charges with their ground state (22 atoms, 32 k-points, further k-points of its own for the field's response): 45 s on 16 vCPUs (AMD EPYC).", "phonopy, phonon spectrum and thermal properties from given force constants (22 atoms): 5 s on 4 vCPUs (AMD EPYC).", "phonopy, phonon spectrum and thermal properties from given force constants (22 atoms): 37 s on 1 vCPU (Intel Xeon).", "phonopy, phonon density of states from given force constants (22 atoms): 13 s on 1 vCPU (Intel Xeon).", "phonopy, phonon dispersion from given force constants (22 atoms): 1 s on 1 vCPU (Intel Xeon).", "Together these used 43 vCPU-hours."]}}